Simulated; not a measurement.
{"series": "On surfaces of Al₂O₃ that end in a halide, a metal atom takes 3 hfac in exchange for the surface's halide", "what_changes": "the face or the site", "about": "These values are gathered from the members' own records, and the series may have further members that aren't given here. A pair of members is compared in the methods that have both. The methods disagree on it if two put it in opposite orders, each by more than any stated margin, and it's otherwise too close to tell if one is within that margin. Signs are counted likewise. A percentage is null where the mean size is within the margin. Agreement between methods doesn't show that they're right.", "quantities": [{"quantity": "the energy to take up the last ligand from its acid, in eV", "methods_and_checks": ["A model of a step in thermal atomic layer etching. Materials and reagents are varied systematically, so this pair needn't be a known or workable etch. Each value is the energy of its equation's right side less the left, so a large positive one is a very unfavourable step. What isn't in square brackets is a gas. Each gas is the one written molecule, though some would condense or form dimers, as those of Al and Ga do strongly. Plane-wave PAW DFT, with no zero-point terms. Learned potentials proposed the structures, r²SCAN+rVV10 converged them, and any other method is a single point on those. RPBE has no dispersion term, so can put a state that dispersion binds, as it does a large adsorbed molecule, far too high. This sort missed our check against the temperatures at which chlorosilanes and TiCl₄ begin to etch fluoride powders, which tests only an order. Over 17 cases, the energy of an atom's whole removal from one flat face in r²SCAN+rVV10 put 28 of 38 like pairs (74%) in the measured order, where the mark was 75% and chance gives 50%. Those cases rest on seven slabs, and no other ligand or sort of surface was tested. With two or more ligands on the atom, one search alone can miss a far lower form. "], "members": [{"member": "amorphous Al₂O₃ with 7.2 F per nm²", "note": "[Al with 2 hfac] + Hhfac → [Al with 3 hfac] + HF. With 2 hfac, the Al atom has moved 2.8 Å from its site. With 3 hfac, the Al atom has moved 2.4 Å from its site, and is already partly removed. hfac is hexafluoroacetylacetonate. By a learned potential, the surface with 3 hfac on its Al atom and 3 F fewer is metastable by about 0.5 eV. The whole face can rebuild to a lower form. Its own record lists a doubt.", "r²SCAN+rVV10": 1.17, "HSE06-D3(BJ)": 1.32, "rev-vdW-DF2": 1.38, "RPBE": 2.5, "ωB97M-V": 1.22}, {"member": "fluorinated α-Al₂O₃(0001), with 10.2 F per nm²", "note": "[Al with 2 hfac] + Hhfac → [Al with 3 hfac] + HF. It starts from a rebuilt surface, 0.97 eV below the prepared one in r²SCAN+rVV10, in which the Al atom has moved 5.5 Å and has 3 F and 3 O as neighbours. With 3 hfac, 1 of the surface's own F has gone to a new site, and that state's energy includes this, on which the methods can differ much. hfac is hexafluoroacetylacetonate. By a learned potential, the surface with 2 hfac on its Al atom and 2 F fewer is metastable by about 0.5 eV. Its own record lists a doubt.", "r²SCAN+rVV10": 0.15, "ωB97M-V": 0.1}, {"member": "fluorinated α-Al₂O₃(0001), with 15.3 F per nm²", "note": "[Al with 2 hfac] + Hhfac → [Al with 3 hfac] + HF. With 2 hfac, the Al atom has moved 3.1 Å from its site, and is already partly removed. With 3 hfac, the Al atom has moved 5.8 Å from its site, and is already partly removed. hfac is hexafluoroacetylacetonate. Its own record lists a doubt.", "r²SCAN+rVV10": 0.17, "HSE06-D3(BJ)": 0.32, "rev-vdW-DF2": 0.25, "RPBE": 0.37, "ωB97M-V": 0.16}]}, {"quantity": "the energy for the atom to leave with its ligands, in eV", "methods_and_checks": ["A model of a step in thermal atomic layer etching. Materials and reagents are varied systematically, so this pair needn't be a known or workable etch. Each value is the energy of its equation's right side less the left, so a large positive one is a very unfavourable step. What isn't in square brackets is a gas. Each gas is the one written molecule, though some would condense or form dimers, as those of Al and Ga do strongly. Plane-wave PAW DFT, with no zero-point terms. Learned potentials proposed the structures, r²SCAN+rVV10 converged them, and any other method is a single point on those. RPBE has no dispersion term, so can put a state that dispersion binds, as it does a large adsorbed molecule, far too high. This sort missed our check against the temperatures at which chlorosilanes and TiCl₄ begin to etch fluoride powders, which tests only an order. Over 17 cases, the energy of an atom's whole removal from one flat face in r²SCAN+rVV10 put 28 of 38 like pairs (74%) in the measured order, where the mark was 75% and chance gives 50%. Those cases rest on seven slabs, and no other ligand or sort of surface was tested. With two or more ligands on the atom, one search alone can miss a far lower form. "], "members": [{"member": "amorphous Al₂O₃ with 7.2 F per nm²", "note": "[Al with 3 hfac] → [vacancy] + Al(hfac)₃. With 3 hfac, the Al atom has moved 2.4 Å from its site, and is already partly removed. By a learned potential, the surface with 3 hfac on its Al atom and 3 F fewer is metastable by about 0.5 eV. The whole face can rebuild to a lower form. Its own record lists a doubt.", "r²SCAN+rVV10": 1.86, "HSE06-D3(BJ)": 1.4, "rev-vdW-DF2": 1.1, "RPBE": -2.09, "ωB97M-V": 1.79}, {"member": "fluorinated α-Al₂O₃(0001), with 10.2 F per nm²", "note": "[Al with 3 hfac] → [vacancy] + Al(hfac)₃. It starts from a rebuilt surface, 0.97 eV below the prepared one in r²SCAN+rVV10, in which the Al atom has moved 5.5 Å and has 3 F and 3 O as neighbours. With 3 hfac, 1 of the surface's own F has gone to a new site, and that state's energy includes this, on which the methods can differ much. Its own record lists a doubt.", "r²SCAN+rVV10": 3.72, "HSE06-D3(BJ)": 3.04, "rev-vdW-DF2": 2.72, "ωB97M-V": 3.74}, {"member": "fluorinated α-Al₂O₃(0001), with 15.3 F per nm²", "note": "[Al with 3 hfac] → [vacancy] + Al(hfac)₃. With 3 hfac, the Al atom has moved 5.8 Å from its site, and is already partly removed. Its own record lists a doubt.", "r²SCAN+rVV10": 1.23, "HSE06-D3(BJ)": 0.98, "rev-vdW-DF2": 0.82, "RPBE": -0.81, "ωB97M-V": 1.25}]}, {"quantity": "the energy of the whole removal from this site, in eV", "methods_and_checks": ["A model of a step in thermal atomic layer etching. Materials and reagents are varied systematically, so this pair needn't be a known or workable etch. Each value is the energy of its equation's right side less the left, so a large positive one is a very unfavourable step. What isn't in square brackets is a gas. Each gas is the one written molecule, though some would condense or form dimers, as those of Al and Ga do strongly. Plane-wave PAW DFT, with no zero-point terms. Learned potentials proposed the structures, r²SCAN+rVV10 converged them, and any other method is a single point on those. RPBE has no dispersion term, so can put a state that dispersion binds, as it does a large adsorbed molecule, far too high. This sort missed our check against the temperatures at which chlorosilanes and TiCl₄ begin to etch fluoride powders, which tests only an order. Over 17 cases, the energy of an atom's whole removal from one flat face in r²SCAN+rVV10 put 28 of 38 like pairs (74%) in the measured order, where the mark was 75% and chance gives 50%. Those cases rest on seven slabs, and no other ligand or sort of surface was tested. With two or more ligands on the atom, one search alone can miss a far lower form. "], "members": [{"member": "amorphous Al₂O₃ with 7.2 F per nm²", "note": "[surface] + 3 Hhfac → [vacancy] + Al(hfac)₃ + 3 HF. The whole face can rebuild to a lower form. Its own record lists a doubt.", "r²SCAN+rVV10": 1.77, "HSE06-D3(BJ)": 1.75, "rev-vdW-DF2": 1.54, "RPBE": 1.29}, {"member": "fluorinated α-Al₂O₃(0001), with 10.2 F per nm²", "note": "[surface] + 3 Hhfac → [vacancy] + Al(hfac)₃ + 3 HF. It starts from a rebuilt surface, 0.97 eV below the prepared one in r²SCAN+rVV10, in which the Al atom has moved 5.5 Å and has 3 F and 3 O as neighbours. Its own record lists a doubt.", "r²SCAN+rVV10": 2.9, "HSE06-D3(BJ)": 2.82, "rev-vdW-DF2": 2.67, "RPBE": 2.4, "ωB97M-V": 2.71}, {"member": "fluorinated α-Al₂O₃(0001), with 15.3 F per nm²", "note": "[surface] + 3 Hhfac → [vacancy] + Al(hfac)₃ + 3 HF. Its own record lists a doubt.", "r²SCAN+rVV10": 3.31, "HSE06-D3(BJ)": 3.14, "rev-vdW-DF2": 2.79, "RPBE": 1.99, "ωB97M-V": 3.08}]}]}